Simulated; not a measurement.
{"formula": "Ba2MgSi2O7", "space_group": "P-42_1m", "property": "vacancy", "of": {"defect": "O vacancy", "site": ["O", "4e", 0.3593, 0.8593, 0.7487], "charge": 0}, "method": {"name": "r²SCAN supercell, relaxed in a fixed cell", "program": "dft", "known_error": "In 25 pure metals the vacancy's energy was 0.3 eV from the measured one on average and up to 1.1 eV off, and O's in twelve oxides 0.8 eV and up to 1.9; no alloy or metallic compound was checked, and of magnetic compounds only two oxides, whose O vacancies were 0.3 and 0.9 eV too high."}, "notes": ["It is in a supercell of 96 atoms that repeats every 11.6 Å.", "In the compound the chemical potential of O is at most its element's, and wherever it is lower, the vacancy costs less by as much.", "Only the neutral defect was calculated, though in a crystal with a gap a charged one may cost less.", "An element's sites are numbered in the order in which the structure lists them.", "The remaining notes are on the crystal's structure and ground state.", "The gap in r²SCAN is typically 20 to 30% too narrow, by our tests."], "values": {"formation_energy_with_its_atom_put_in_its_element_eV": 5.98, "the_same_with_no_atom_moved_eV": 6.19, "element_as": "O₂ molecules", "change_of_net_moment_muB": 0.0}, "structure": {"cell": {"a": 8.214, "c": 5.424}, "sites": [["Ba", "4e", 0.1648, 0.6648, 0.4899], ["Mg", "2a", 0, 0, 0], ["Si", "4e", 0.3629, 0.8629, 0.0448], ["O", "2c", 0, 0.5, 0.8616], ["O", "4e", 0.3593, 0.8593, 0.7487], ["O", "8f", 0.0778, 0.1944, 0.8226]], "relaxed_in": "r²SCAN", "starting_structure": "a calculated one from the Materials Project"}, "ground_state": {"method": "r²SCAN", "program": "dft", "energy_above_hull_meV_per_atom": 0, "magnetic_order": "none"}, "notes_on_the_results": {"notes": ["Of the sites that DFT relaxed, the cheapest is O2.", "Relaxing moves the nearest atom, Si, by 0.11 Å inwards.", "The crystal's gap in r²SCAN is 5.20 eV, and the vacancy leaves 2.0 electrons in it, about 2.2 eV above the valence band.", "A learned potential (PET-OMat) gave DFT its first guesses, and found no other low minimum by pushing the atoms around this vacancy. Also relaxed: O1, 0.09 eV higher (its largest move is Si's 0.29 Å, its shortest new contact is Si–Si at 2.61 Å and its highest filled level lies about 1.3 eV above the valence band); O3, 0.33 eV higher (its largest move is Si's 0.16 Å and its highest filled level lies about 2.0 eV above the valence band)."]}, "run_times": {"this_property": ["The learned potential PET-OMat, relaxations of a supercell with a vacancy (95 atoms, 3 defect positions): 1.9 min on 16 vCPUs (AMD EPYC).", "r²SCAN relaxation in a fixed cell (95 atoms, 9 k-points, 5 steps): 1.9 min on 4 vCPUs (Intel Xeon Platinum 8488C).", "r²SCAN relaxation in a fixed cell (95 atoms, 9 k-points, 5 steps): 37 s on 16 vCPUs (AMD EPYC).", "r²SCAN relaxation in a fixed cell, 2 runs (9 k-points): 5 s (96 atoms, 5 steps) and 6 s (95 atoms, 6 steps) on one H100 GPU.", "r²SCAN single point, 11 runs: from 9 s (24 atoms, 36 k-points) to 9.3 min (95 atoms, 9 k-points, spin-polarised) on 4 vCPUs, summing to 33 min.", "r²SCAN single point (95 atoms, 9 k-points, spin-polarised): 5 s on one H100 GPU.", "r²SCAN single point (95 atoms, 16 k-points): 37 s on 16 vCPUs (AMD EPYC).", "Together these used 3.2 vCPU-hours and 16 s of an H100.", "Its runs, timed or not, include those on the perfect crystal, but not any shared ones behind its element's energy."]}}